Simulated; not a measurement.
{"material": "amorphous Ta₀.₇Ho₀.₃O₂.₂ on Ge", "family": "amorphous insulators on silicon, germanium and other cubic channels", "design": {"channel": "Ge", "host": "Ta", "guest": "Ho", "share": 0.3, "nitrogen": 0}, "what": "one periodic stack of amorphous Ta₀.₇Ho₀.₃O₂.₂ and Ge(001), with two interfaces", "formula": "Ho12Ta28Ge88O104", "method": "A stack is periodic, with two abrupt interfaces on Ge(001), and has no native oxide, interlayer, hydrogen or fixed charge. The insulator has just enough extra anions to take the electrons of the faces' cut bonds. The insulator was melted and quenched between the faces by the learned potential PET-MAD, with every mass set to 25 u, under restraints that keep the channel whole, its back bonds free of anions, the anions apart and the film unpolarised. Then r²SCAN relaxed it for up to about eight steps at one k-point, with the channel's inner planes held, and lined up the two sides by the potentials at their atoms. The insulator's edges are medians over 6 cells of the glass alone, which PET-MAD quenched and r²SCAN relaxed. They are from PBE0 with 1/ε∞ of exact exchange, in one snapshot of PET-MAD's zero-point and 300 K vibrations. The channel's edges are HSE06's at r²SCAN's lattice, with the valence edge raised as spin–orbit coupling raises r²SCAN's. The code is our DFT code, but for the channel's lattice and spin–orbit shift and the glass's ε∞, which are VASP's.", "check_against_measurements": {"summary": "This method failed its check, against internal photoemission from one group on 12 channels and photoemission from seven groups on silicon. Between channels, a change in the insulator's conduction edge over the channel's valence edge was 0.68 eV off (root mean square), where 0.5 was allowed and predicting no change gives 0.70. A change of insulator was 0.69 eV off for electrons, against 0.64, and 0.87 for holes, against 0.92. Without silica, both were about twice as far off as predicting no change. Against internal photoemission, the conduction edges of insulators other than silica lay 0.5 eV too low on silicon, on average, and 0.5 eV too high on germanium. Barriers for holes were 0.7 eV too high on average, and Al₂O₃'s and HfO₂'s on silicon 0.9 to 2.3 eV too high. Nine of the alloy channels weren't compared, SiGe among them. The channel's gap, which the barrier for electrons subtracts, is unchecked, as are the density, the permittivity and the bonds.", "properties": {}}, "known_limit": "Where our DFT code holds a lanthanide's 4f shell in the core, it uses pslibrary's PAW files with an added f projector. That projector was set by agreement with VASP, so a repeat in VASP isn't wholly independent.", "caveats": ["The potential feels no long-range field, and it sets where the ions near the interface end up, and so the interface's dipole. Melting eight pairs again in r²SCAN moved their mean barriers by up to 0.7 eV, and the standard errors leave that out.", "A stack has a gap if r²SCAN gives it over 0.3 eV at its one k-point. The others are averaged in, and the mean is unsound if they are the majority.", "The learned potential treated Ho as Y. DFT has Ho with its 4f shell in the core, so the edges leave out any 4f levels.", "By our own rule, a cell is partly crystallised if its cations' strongest Bragg peak is over half a perfect crystal's. Glassy ones have 0.15 to 0.4 of it, and some lie between.", "The hybrid's gaps of these glasses can miss those of real films by about 2 eV either way. Silica's is 9.9 eV against a measured 8.9 (Afanas'ev and Stesmans, 2000)."], "this_stack": {"electron_barrier_ev": 2.218, "hole_barrier_ev": 2.931, "r2scan_gap_at_one_k_point_ev": 0.871}, "mean_of_all_stacks": {"electron_barrier_ev": 1.82, "hole_barrier_ev": 3.329, "percent_with_a_gap": 100.0}, "partly_crystallised": false, "strongest_bragg_peak_of_the_cations": 0.257, "mean_atom_of_the_channel_faces": {"bonds_to_insulator_anions": 2.0, "bonds_to_insulator_cations": 0.0, "bonds_along_the_face": 0.0, "share_with_under_four_bonds": 0.0}, "largest_force_left_ev_angstrom": 0.08, "quench_ps": 13.8, "structure_from_learned_potential": {"lattice_angstrom": [[11.361, 0.0, 0.0], [0.0, 11.361, 0.0], [0.0, 0.0, 32.716]], "sites_fractional": [["Ge", 0.0221, 0.0263, 0.429], ["Ge", 0.2302, 0.2333, 0.4327], ["Ge", 0.0436, 0.5338, 0.4446], ["Ge", 0.2409, 0.7642, 0.4431], ["Ge", 0.5437, 0.0035, 0.4379], ["Ge", 0.7445, 0.2329, 0.4334], ["Ge", 0.513, 0.5454, 0.4362], ["Ge", 0.7459, 0.731, 0.4227], ["Ge", 0.1302, 0.3888, 0.3938], ["Ge", 0.3864, 0.1214, 0.3966], ["Ge", 0.131, 0.8783, 0.3915], ["Ge", 0.3707, 0.6478, 0.3932], ["Ge", 0.6244, 0.3851, 0.397], ["Ge", 0.8815, 0.1349, 0.3863], ["Ge", 0.6354, 0.8791, 0.3849], ["Ge", 0.8963, 0.6111, 0.3919], ["Ge", 0.0077, 0.263, 0.3473], ["Ge", 0.258, 0.0019, 0.3492], ["Ge", 0.0038, 0.7528, 0.3485], ["Ge", 0.2568, 0.5079, 0.3494], ["Ge", 0.5036, 0.2546, 0.3511], ["Ge", 0.7588, 0.0075, 0.3449], ["Ge", 0.5002, 0.7545, 0.3467], ["Ge", 0.7541, 0.4975, 0.3494], ["Ge", 0.125, 0.125, 0.3038], ["Ge", 0.375, 0.375, 0.3038], ["Ge", 0.125, 0.625, 0.3038], ["Ge", 0.375, 0.875, 0.3038], ["Ge", 0.625, 0.125, 0.3038], ["Ge", 0.875, 0.375, 0.3038], ["Ge", 0.625, 0.625, 0.3038], ["Ge", 0.875, 0.875, 0.3038], ["Ge", 0.0, 0.0, 0.2604], ["Ge", 0.25, 0.25, 0.2604], ["Ge", 0.0, 0.5, 0.2604], ["Ge", 0.25, 0.75, 0.2604], ["Ge", 0.5, 0.0, 0.2604], ["Ge", 0.75, 0.25, 0.2604], ["Ge", 0.5, 0.5, 0.2604], ["Ge", 0.75, 0.75, 0.2604], ["Ge", 0.125, 0.375, 0.217], ["Ge", 0.375, 0.125, 0.217], ["Ge", 0.125, 0.875, 0.217], ["Ge", 0.375, 0.625, 0.217], ["Ge", 0.625, 0.375, 0.217], ["Ge", 0.875, 0.125, 0.217], ["Ge", 0.625, 0.875, 0.217], ["Ge", 0.875, 0.625, 0.217], ["Ge", 0.0, 0.25, 0.1736], ["Ge", 0.25, 0.0, 0.1736], ["Ge", 0.0, 0.75, 0.1736], ["Ge", 0.25, 0.5, 0.1736], ["Ge", 0.5, 0.25, 0.1736], ["Ge", 0.75, 0.0, 0.1736], ["Ge", 0.5, 0.75, 0.1736], ["Ge", 0.75, 0.5, 0.1736], ["Ge", 0.125, 0.125, 0.1302], ["Ge", 0.375, 0.375, 0.1302], ["Ge", 0.125, 0.625, 0.1302], ["Ge", 0.375, 0.875, 0.1302], ["Ge", 0.625, 0.125, 0.1302], ["Ge", 0.875, 0.375, 0.1302], ["Ge", 0.625, 0.625, 0.1302], ["Ge", 0.875, 0.875, 0.1302], ["Ge", 0.9991, 0.0021, 0.0861], ["Ge", 0.2565, 0.2439, 0.0852], ["Ge", 0.004, 0.4998, 0.0854], ["Ge", 0.2499, 0.7505, 0.0855], ["Ge", 0.5056, 0.9977, 0.0872], ["Ge", 0.7465, 0.252, 0.0876], ["Ge", 0.5009, 0.5036, 0.0866], ["Ge", 0.7578, 0.7401, 0.0875], ["Ge", 0.1271, 0.3679, 0.0432], ["Ge", 0.3933, 0.1272, 0.0421], ["Ge", 0.1314, 0.8851, 0.0428], ["Ge", 0.3816, 0.6284, 0.0424], ["Ge", 0.6352, 0.3892, 0.0448], ["Ge", 0.8613, 0.1196, 0.0448], ["Ge", 0.6334, 0.8658, 0.048], ["Ge", 0.8904, 0.6344, 0.0402], ["Ge", 0.9672, 0.2651, 0.006], ["Ge", 0.279, 0.9883, 0.0007], ["Ge", 0.0023, 0.7775, 0.9949], ["Ge", 0.2396, 0.5129, 0.0034], ["Ge", 0.5174, 0.2653, 0.0019], ["Ge", 0.7683, 0.9647, 0.0013], ["Ge", 0.4928, 0.7752, 0.0011], ["Ge", 0.781, 0.4905, 0.9994], ["O", 0.6108, 0.3679, 0.5375], ["Ta", 0.9209, 0.7479, 0.6016], ["Ta", 0.5414, 0.7684, 0.8143], ["Ta", 0.611, 0.8785, 0.9173], ["O", 0.1375, 0.8191, 0.8582], ["O", 0.2172, 0.0202, 0.953], ["O", 0.7535, 0.9615, 0.8934], ["O", 0.2573, 0.1529, 0.7294], ["Ta", 0.3737, 0.369, 0.9253], ["Ta", 0.0543, 0.5802, 0.6661], ["O", 0.6604, 0.101, 0.4545], ["O", 0.9852, 0.5807, 0.7251], ["O", 0.595, 0.6812, 0.5381], ["O", 0.5497, 0.4303, 0.6599], ["O", 0.1318, 0.6247, 0.989], ["Ho", 0.1592, 0.3545, 0.6308], ["O", 0.3082, 0.5473, 0.8135], ["O", 0.8432, 0.3315, 0.5834], ["O", 0.0441, 0.4196, 0.8202], ["O", 0.8785, 0.6447, 0.5612], ["O", 0.9606, 0.2106, 0.7905], ["O", 0.4353, 0.2351, 0.8932], ["O", 0.1287, 0.8943, 0.7481], ["O", 0.6257, 0.7812, 0.8673], ["O", 0.7551, 0.8336, 0.6203], ["O", 0.4471, 0.5113, 0.4818], ["Ta", 0.6895, 0.9652, 0.5912], ["O", 0.4778, 0.8176, 0.7627], ["O", 0.5976, 0.1235, 0.8579], ["Ho", 0.2789, 0.9203, 0.8966], ["O", 0.0922, 0.0245, 0.8921], ["O", 0.8235, 0.3907, 0.8846], ["Ho", 0.3694, 0.9456, 0.5366], ["O", 0.1514, 0.9759, 0.658], ["Ta", 0.1762, 0.0071, 0.7119], ["O", 0.434, 0.6315, 0.7151], ["Ho", 0.767, 0.8045, 0.6903], ["O", 0.6694, 0.6352, 0.6944], ["O", 0.4404, 0.1415, 0.5258], ["O", 0.8868, 0.8865, 0.9755], ["O", 0.3982, 0.3574, 0.9854], ["O", 0.0848, 0.7116, 0.6098], ["O", 0.5712, 0.7519, 0.9548], ["O", 0.7706, 0.082, 0.6245], ["O", 0.0009, 0.1757, 0.9629], ["O", 0.8735, 0.372, 0.9835], ["Ta", 0.4345, 0.8048, 0.7041], ["Ta", 0.9215, 0.2961, 0.8382], ["O", 0.0131, 0.4885, 0.6169], ["O", 0.6069, 0.9442, 0.8104], ["O", 0.3741, 0.7636, 0.6506], ["Ta", 0.3377, 0.2687, 0.7564], ["O", 0.3476, 0.6295, 0.5734], ["O", 0.578, 0.8764, 0.6934], ["O", 0.8199, 0.1722, 0.8582], ["O", 0.2685, 0.3976, 0.8809], ["Ho", 0.6434, 0.2835, 0.8996], ["O", 0.6202, 0.6644, 0.452], ["Ho", 0.0012, 0.3954, 0.748], ["O", 0.2978, 0.845, 0.4835], ["O", 0.5485, 0.2251, 0.6134], ["O", 0.3933, 0.3389, 0.5621], ["O", 0.0481, 0.7691, 0.9418], ["Ta", 0.846, 0.5502, 0.9014], ["Ta", 0.5587, 0.5278, 0.7069], ["O", 0.3393, 0.936, 0.7113], ["O", 0.5315, 0.9507, 0.5859], ["Ta", 0.6666, 0.4706, 0.8088], ["Ho", 0.9514, 0.8926, 0.8972], ["Ta", 0.4384, 0.1622, 0.8403], ["Ho", 0.4827, 0.5175, 0.5439], ["O", 0.1563, 0.5846, 0.8674], ["O", 0.2433, 0.2455, 0.9383], ["O", 0.2755, 0.7328, 0.9179], ["Ho", 0.8281, 0.0761, 0.5048], ["O", 0.219, 0.5603, 0.6418], ["O", 0.7374, 0.9001, 0.5386], ["O", 0.8736, 0.718, 0.8842], ["O", 0.7701, 0.0219, 0.7125], ["O", 0.8266, 0.2492, 0.4775], ["O", 0.7066, 0.7472, 0.7859], ["Ho", 0.1118, 0.002, 0.5947], ["O", 0.8638, 0.273, 0.7178], ["O", 0.026, 0.087, 0.721], ["O", 0.1449, 0.6475, 0.4593], ["O", 0.9562, 0.6876, 0.7966], ["O", 0.3347, 0.0463, 0.8472], ["O", 0.1277, 0.1275, 0.4503], ["Ho", 0.9537, 0.4658, 0.5542], ["Ta", 0.2146, 0.4257, 0.8284], ["Ta", 0.1541, 0.6322, 0.9266], ["O", 0.5517, 0.603, 0.8116], ["O", 0.2623, 0.5026, 0.9482], ["O", 0.3821, 0.7796, 0.8391], ["Ta", 0.0441, 0.74, 0.743], ["O", 0.9498, 0.9753, 0.4715], ["O", 0.0866, 0.4218, 0.6879], ["Ta", 0.8275, 0.7364, 0.8238], ["O", 0.2349, 0.0936, 0.5518], ["O", 0.6864, 0.1194, 0.5528], ["O", 0.6085, 0.2299, 0.9614], ["O", 0.7534, 0.5511, 0.9491], ["Ta", 0.2312, 0.7049, 0.8325], ["O", 0.3219, 0.2614, 0.648], ["O", 0.1277, 0.7187, 0.6923], ["O", 0.7911, 0.7868, 0.4715], ["O", 0.519, 0.4327, 0.9158], ["O", 0.5397, 0.9073, 0.4855], ["O", 0.0327, 0.1934, 0.6278], ["O", 0.2524, 0.8614, 0.582], ["O", 0.1485, 0.3334, 0.56], ["O", 0.86, 0.9049, 0.8304], ["O", 0.8202, 0.3937, 0.8012], ["O", 0.4645, 0.1612, 0.7796], ["Ta", 0.7324, 0.0308, 0.837], ["O", 0.0455, 0.2611, 0.8795], ["Ta", 0.4758, 0.2736, 0.6638], ["O", 0.9908, 0.4814, 0.4898], ["Ta", 0.5562, 0.2277, 0.5561], ["O", 0.2716, 0.2916, 0.4811], ["O", 0.5254, 0.1531, 0.6965], ["O", 0.9568, 0.8998, 0.5852], ["Ta", 0.1121, 0.167, 0.9211], ["O", 0.6298, 0.4532, 0.7524], ["O", 0.9033, 0.6829, 0.6562], ["O", 0.6598, 0.9782, 0.9639], ["O", 0.5916, 0.3569, 0.8365], ["O", 0.4225, 0.3611, 0.7199], ["Ho", 0.592, 0.0283, 0.7433], ["Ta", 0.8754, 0.1273, 0.7396], ["O", 0.911, 0.8255, 0.731], ["Ta", 0.6528, 0.792, 0.504], ["O", 0.1779, 0.7018, 0.7801], ["Ta", 0.2734, 0.2511, 0.5365], ["O", 0.9953, 0.5388, 0.9208], ["O", 0.2009, 0.3653, 0.7671], ["O", 0.4734, 0.9458, 0.9066], ["O", 0.333, 0.2908, 0.8182], ["Ta", 0.8874, 0.1873, 0.6018], ["O", 0.9472, 0.1154, 0.5561], ["O", 0.7518, 0.1035, 0.7838], ["Ta", 0.2633, 0.7075, 0.6121], ["O", 0.7636, 0.5783, 0.8447], ["O", 0.3787, 0.8737, 0.9863]]}, "structure_after_r2scan": {"lattice_angstrom": [[11.361, 0.0, 0.0], [0.0, 11.361, 0.0], [0.0, 0.0, 32.716]], "sites_fractional": [["Ge", 0.0153, 0.0185, 0.4278], ["Ge", 0.2223, 0.2275, 0.4324], ["Ge", 0.0329, 0.5207, 0.4431], ["Ge", 0.2279, 0.7513, 0.4412], ["Ge", 0.528, 0.9952, 0.4332], ["Ge", 0.7374, 0.2207, 0.4351], ["Ge", 0.5075, 0.5324, 0.4339], ["Ge", 0.7388, 0.7355, 0.4206], ["Ge", 0.1256, 0.3818, 0.3929], ["Ge", 0.378, 0.1199, 0.3956], ["Ge", 0.1247, 0.8731, 0.3905], ["Ge", 0.3665, 0.6402, 0.3932], ["Ge", 0.6242, 0.3771, 0.3974], ["Ge", 0.8749, 0.1307, 0.387], ["Ge", 0.625, 0.874, 0.3818], ["Ge", 0.8899, 0.6112, 0.3929], ["Ge", 0.0025, 0.2574, 0.3468], ["Ge", 0.253, 0.9979, 0.3485], ["Ge", 0.9996, 0.7487, 0.3475], ["Ge", 0.2527, 0.5032, 0.3486], ["Ge", 0.5011, 0.2507, 0.3504], ["Ge", 0.7549, 0.0043, 0.3443], ["Ge", 0.4929, 0.7467, 0.345], ["Ge", 0.7515, 0.4952, 0.3494], ["Ge", 0.125, 0.125, 0.3038], ["Ge", 0.375, 0.375, 0.3038], ["Ge", 0.125, 0.625, 0.3038], ["Ge", 0.375, 0.875, 0.3038], ["Ge", 0.625, 0.125, 0.3038], ["Ge", 0.875, 0.375, 0.3038], ["Ge", 0.625, 0.625, 0.3038], ["Ge", 0.875, 0.875, 0.3038], ["Ge", 0.0, 0.0, 0.2604], ["Ge", 0.25, 0.25, 0.2604], ["Ge", 0.0, 0.5, 0.2604], ["Ge", 0.25, 0.75, 0.2604], ["Ge", 0.5, 0.0, 0.2604], ["Ge", 0.75, 0.25, 0.2604], ["Ge", 0.5, 0.5, 0.2604], ["Ge", 0.75, 0.75, 0.2604], ["Ge", 0.125, 0.375, 0.217], ["Ge", 0.375, 0.125, 0.217], ["Ge", 0.125, 0.875, 0.217], ["Ge", 0.375, 0.625, 0.217], ["Ge", 0.625, 0.375, 0.217], ["Ge", 0.875, 0.125, 0.217], ["Ge", 0.625, 0.875, 0.217], ["Ge", 0.875, 0.625, 0.217], ["Ge", 0.0, 0.25, 0.1736], ["Ge", 0.25, 0.0, 0.1736], ["Ge", 0.0, 0.75, 0.1736], ["Ge", 0.25, 0.5, 0.1736], ["Ge", 0.5, 0.25, 0.1736], ["Ge", 0.75, 0.0, 0.1736], ["Ge", 0.5, 0.75, 0.1736], ["Ge", 0.75, 0.5, 0.1736], ["Ge", 0.125, 0.125, 0.1302], ["Ge", 0.375, 0.375, 0.1302], ["Ge", 0.125, 0.625, 0.1302], ["Ge", 0.375, 0.875, 0.1302], ["Ge", 0.625, 0.125, 0.1302], ["Ge", 0.875, 0.375, 0.1302], ["Ge", 0.625, 0.625, 0.1302], ["Ge", 0.875, 0.875, 0.1302], ["Ge", 0.9967, 0.0018, 0.086], ["Ge", 0.255, 0.245, 0.0856], ["Ge", 0.0028, 0.5011, 0.0855], ["Ge", 0.2469, 0.7512, 0.0848], ["Ge", 0.5024, 0.9997, 0.0874], ["Ge", 0.7444, 0.252, 0.0876], ["Ge", 0.4983, 0.504, 0.0867], ["Ge", 0.7546, 0.7424, 0.0878], ["Ge", 0.1248, 0.367, 0.0431], ["Ge", 0.3879, 0.1263, 0.0414], ["Ge", 0.1235, 0.8827, 0.0409], ["Ge", 0.3747, 0.6239, 0.0413], ["Ge", 0.6258, 0.3833, 0.0444], ["Ge", 0.8562, 0.1171, 0.0443], ["Ge", 0.6264, 0.8656, 0.0482], ["Ge", 0.8834, 0.6326, 0.0403], ["Ge", 0.9638, 0.2647, 0.0077], ["Ge", 0.2723, 0.9882, 0.0002], ["Ge", 0.9872, 0.7766, 0.9946], ["Ge", 0.2302, 0.5107, 0.0021], ["Ge", 0.5082, 0.2624, 0.9999], ["Ge", 0.7558, 0.9648, 0.0004], ["Ge", 0.4838, 0.7734, 0.0023], ["Ge", 0.7738, 0.4853, 0.0018], ["O", 0.5815, 0.3493, 0.537], ["Ta", 0.8946, 0.714, 0.5986], ["Ta", 0.5109, 0.7473, 0.8157], ["Ta", 0.5904, 0.876, 0.9175], ["O", 0.1025, 0.8097, 0.8587], ["O", 0.2167, 0.0257, 0.9516], ["O", 0.735, 0.9497, 0.8908], ["O", 0.2311, 0.1292, 0.7318], ["Ta", 0.3689, 0.3703, 0.9213], ["Ta", 0.0312, 0.558, 0.6649], ["O", 0.6455, 0.0875, 0.4511], ["O", 0.9619, 0.5642, 0.7237], ["O", 0.5536, 0.6698, 0.5326], ["O", 0.5051, 0.4045, 0.6573], ["O", 0.1181, 0.6173, 0.9883], ["Ho", 0.0976, 0.3037, 0.633], ["O", 0.2565, 0.5503, 0.8017], ["O", 0.8177, 0.3068, 0.5773], ["O", 0.0229, 0.4097, 0.8222], ["O", 0.8559, 0.6112, 0.5575], ["O", 0.9378, 0.2064, 0.7891], ["O", 0.4264, 0.2286, 0.8926], ["O", 0.0499, 0.9001, 0.7404], ["O", 0.5937, 0.7774, 0.8676], ["O", 0.7099, 0.797, 0.6167], ["O", 0.4374, 0.4966, 0.4787], ["Ta", 0.6535, 0.9322, 0.5888], ["O", 0.4361, 0.7741, 0.7643], ["O", 0.5745, 0.1003, 0.8555], ["Ho", 0.2576, 0.9122, 0.8954], ["O", 0.0735, 0.0092, 0.8948], ["O", 0.8046, 0.3754, 0.8859], ["Ho", 0.3359, 0.9317, 0.5361], ["O", 0.1239, 0.9738, 0.6539], ["Ta", 0.1373, 0.9982, 0.7086], ["O", 0.3886, 0.6081, 0.7117], ["Ho", 0.7194, 0.7556, 0.6837], ["O", 0.6227, 0.5984, 0.6906], ["O", 0.4099, 0.1242, 0.5245], ["O", 0.8734, 0.8844, 0.975], ["O", 0.3864, 0.3479, 0.9817], ["O", 0.0576, 0.6869, 0.6054], ["O", 0.5603, 0.7498, 0.9556], ["O", 0.7307, 0.0491, 0.6211], ["O", 0.9988, 0.1789, 0.9638], ["O", 0.8702, 0.3713, 0.9855], ["Ta", 0.3983, 0.7848, 0.7066], ["Ta", 0.8964, 0.2838, 0.8387], ["O", 0.9924, 0.4619, 0.6161], ["O", 0.5861, 0.9243, 0.8037], ["O", 0.3489, 0.7536, 0.6498], ["Ta", 0.3093, 0.2496, 0.7568], ["O", 0.3239, 0.6094, 0.5745], ["O", 0.5464, 0.8589, 0.6988], ["O", 0.7931, 0.1596, 0.8556], ["O", 0.2898, 0.4229, 0.8739], ["Ho", 0.6307, 0.2614, 0.898], ["O", 0.6137, 0.6578, 0.4495], ["Ho", 0.9803, 0.3887, 0.7502], ["O", 0.2763, 0.8282, 0.4838], ["O", 0.5112, 0.1989, 0.6112], ["O", 0.365, 0.323, 0.5608], ["O", 0.0254, 0.7583, 0.9413], ["Ta", 0.8246, 0.5368, 0.9026], ["Ta", 0.5071, 0.4975, 0.7062], ["O", 0.2878, 0.9024, 0.7145], ["O", 0.4947, 0.9289, 0.5812], ["Ta", 0.636, 0.4559, 0.8099], ["Ho", 0.9318, 0.8791, 0.8951], ["Ta", 0.4189, 0.1552, 0.8399], ["Ho", 0.4558, 0.4989, 0.5416], ["O", 0.1386, 0.5793, 0.8657], ["O", 0.2269, 0.2538, 0.9273], ["O", 0.2514, 0.7306, 0.919], ["Ho", 0.8011, 0.0287, 0.4985], ["O", 0.1935, 0.56, 0.6464], ["O", 0.7025, 0.8772, 0.5359], ["O", 0.8502, 0.7039, 0.8836], ["O", 0.7431, 0.0502, 0.7071], ["O", 0.8128, 0.216, 0.4806], ["O", 0.6704, 0.7141, 0.7884], ["Ho", 0.0721, 0.9786, 0.5909], ["O", 0.8349, 0.2868, 0.7204], ["O", 0.0047, 0.111, 0.7128], ["O", 0.1346, 0.6332, 0.4571], ["O", 0.9227, 0.6647, 0.7947], ["O", 0.3122, 0.0416, 0.8478], ["O", 0.1237, 0.1169, 0.4479], ["Ho", 0.9385, 0.4359, 0.5514], ["Ta", 0.1934, 0.4232, 0.8267], ["Ta", 0.1354, 0.6237, 0.9261], ["O", 0.5146, 0.5829, 0.8195], ["O", 0.2494, 0.4976, 0.9468], ["O", 0.346, 0.7735, 0.8397], ["Ta", 0.9964, 0.7318, 0.7397], ["O", 0.9518, 0.9603, 0.4708], ["O", 0.0617, 0.4012, 0.6879], ["Ta", 0.7982, 0.7151, 0.8242], ["O", 0.2031, 0.0752, 0.5517], ["O", 0.664, 0.1025, 0.5507], ["O", 0.601, 0.2202, 0.9608], ["O", 0.7404, 0.5436, 0.9517], ["Ta", 0.1956, 0.7049, 0.8284], ["O", 0.2763, 0.2389, 0.6451], ["O", 0.0764, 0.7156, 0.6889], ["O", 0.7602, 0.8115, 0.4679], ["O", 0.5207, 0.4204, 0.9147], ["O", 0.5093, 0.8988, 0.4802], ["O", 0.9791, 0.1543, 0.6222], ["O", 0.219, 0.8439, 0.5807], ["O", 0.1157, 0.3107, 0.5614], ["O", 0.8325, 0.8833, 0.8275], ["O", 0.7927, 0.3856, 0.8025], ["O", 0.4432, 0.1516, 0.7791], ["Ta", 0.7079, 0.0104, 0.833], ["O", 0.0218, 0.2408, 0.8775], ["Ta", 0.4319, 0.2498, 0.66], ["O", 0.9798, 0.4636, 0.4878], ["Ta", 0.5293, 0.2064, 0.5541], ["O", 0.2477, 0.2839, 0.4827], ["O", 0.4818, 0.1336, 0.6944], ["O", 0.9164, 0.8717, 0.586], ["Ta", 0.1006, 0.1579, 0.9202], ["O", 0.5836, 0.4432, 0.7549], ["O", 0.8691, 0.6499, 0.6522], ["O", 0.6484, 0.9766, 0.9624], ["O", 0.5685, 0.3334, 0.8353], ["O", 0.3863, 0.3425, 0.7179], ["Ho", 0.579, 0.0255, 0.7393], ["Ta", 0.8544, 0.1367, 0.7366], ["O", 0.8485, 0.7925, 0.7278], ["Ta", 0.6144, 0.7784, 0.4982], ["O", 0.1368, 0.7292, 0.7769], ["Ta", 0.2444, 0.2341, 0.5371], ["O", 0.9774, 0.5295, 0.919], ["O", 0.1744, 0.3497, 0.7674], ["O", 0.45, 0.9407, 0.9089], ["O", 0.3069, 0.2799, 0.818], ["Ta", 0.8388, 0.1538, 0.5923], ["O", 0.9123, 0.0775, 0.55], ["O", 0.7365, 0.0871, 0.7818], ["Ta", 0.2397, 0.6934, 0.6115], ["O", 0.7328, 0.5621, 0.8478], ["O", 0.3696, 0.8708, 0.9877]]}, "definitions": "The barrier for holes is the channel's valence edge less the insulator's, and that for electrons is the insulator's conduction edge less the channel's. By our own rule, the glass's valence edge passes over one filled level for every 20 anions, which in oxides usually puts it 0.2 to 0.7 eV under the highest, and with nitrogen can put it further. Its conduction edge passes over up to as many empty levels that are spread over fewer than ten atoms.", "run_times": ["r²SCAN and HSE06 on the channel's crystal in our DFT code (8 atoms): 44 s on 16 vCPUs (Intel Xeon).", "melt, quench and vibrations of the glass with PET-MAD, 6 runs (96 atoms): 1,197 to 1,975 s each on 4 vCPUs (AMD EPYC).", "r²SCAN relaxation of the glass in our DFT code, 6 runs (96 atoms): 202 to 640 s each on 16 vCPUs (AMD EPYC, Intel Xeon).", "levels of the glass in our DFT code, once with HSE06 and twice with dielectric-dependent PBE0, 6 runs (96 atoms): 179 to 404 s each on 16 vCPUs (AMD EPYC, Intel Xeon).", "melt and quench of the insulator on the channel with PET-MAD, 10 runs (232 atoms): 652 to 1,073 s each on 16 vCPUs (AMD EPYC, Intel Xeon).", "r²SCAN relaxation of the stack in our DFT code, 10 runs (232 atoms): 427 to 1,250 s each on 16 vCPUs (AMD EPYC, Intel Xeon)."]}